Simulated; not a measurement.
{"formula": "ZnInGaO4", "space_group": "R3m", "property": "a dopant's or impurity's charge states, levels and formation energy", "of": {"defect": "Gd on Ga's site"}, "series": ["Guests on Ga's site in ZnInGaO4 (R3m)", "Gd on Ga's site in different crystals"], "results": {"r²SCAN": {"method": {"name": "r²SCAN supercell at one k-point, searched from several starting structures in PBEsol, corrected for its size, and set against HSE06's band edges, with the energies of the states that are stable or nearly so from a larger supercell of 175 atoms, with the 4f electrons of Gd held in the core, as many as Gd³⁺ has", "program": "VASP 6.6.1 for the supercells and the alignment of the band edges, and our DFT code for the host's permittivities, gap in HSE06 and competing phases, with our own scripts for the search, the relaxations and the size correction", "known_error": "As it's run here, against 16 measured levels of s and p elements on a site (12 in Si or Ge), this method was 0.09 eV off on average, or 7% of the gap (34% at worst), where guessing mid-gap is 31% off. That passed our mark. It gave no value for 2 more. The tests of the method as it's run here weren't blind: the calculation, and our rules for which values count, were refined after results on those cases had been seen, though nothing was fitted to them. Any level at which the 4f shell of Gd gains or loses an electron is missing, and so is any charge that needs one. Formation energies were checked only for 8 interstitial 3d metals in Si, and were 0.43 eV (16%) from measured ones on average, and mostly too low.", "formation_energies": "They are VASP's, all raised by 0.27 eV, which is our DFT code's difference from it on single points at a charge of 0, each with its own elements. That is because VASP's PAW files here are lighter."}, "values": {"host_band_gap_in_HSE06_eV": 3.03, "stable_charges": [0], "transition_levels": [], "formation_energy_with_fermi_level_at_valence_band_top_eV": {"0": 1.5}, "formation_energy_with_fermi_level_in_mid_gap_eV": 1.5, "growth_for_these_energies": {"favours_the_defect": "most", "chemical_potentials_from_elements_at_0_K_eV": {"Gd": -7.92, "Ga": -3.76}, "in_equilibrium_with": ["the phases into which the crystal would decompose, in its place", "solid ZnO from the Materials Project", "solid ZnGa₂O₄ from the Materials Project", "solid Gd₃Ga₅O₁₂ from the Materials Project"]}}, "bader_charges": {"method": "Bader's partition of r²SCAN's density in our DFT code, on VASP's structures and spins, in units of e. They are usually much smaller than formal charges.", "by_the_cell's_charge": {"0": {"guest": 2.13, "atom_that_it_replaces": 1.99, "nearest_neighbours": [{"element": "O", "count": 5, "mean_charge": -1.35, "in_the_perfect_crystal": -1.33}]}}}, "second_code": {"method": "Our DFT code repeated the stable states in r²SCAN as single points on VASP's structures and spins, with its own PAW files and its own energies of the elements. It then searched each for a lower electronic state, with the spin free and the atoms held. The structures, the band edges, any change in a larger supercell and any hydrogen-like estimate are taken from the first calculation, so those aren't checked. For a localised carrier only the closed shell at its structure was repeated, since its energy is taken from that.", "formation_energy_from_the_elements_in_mid_gap": {"VASP_eV": -2.94, "dft_eV": -2.67, "difference_as_percent": 9.2}, "search_by_charge": {"0": "It found no state more than 0.05 eV lower."}}}, "HSE06": {"method": {"name": "HSE06 supercell at one k-point, with the atoms relaxed from where r²SCAN left them after a search in PBEsol, and also from where the other hybrid did, and corrected for its size, with r²SCAN's changes of energy in a larger supercell of 175 atoms, with the 4f electrons of Gd held in the core, as many as Gd³⁺ has", "program": "Our DFT code, after the semilocal runs in VASP 6.6.1, with our own scripts for the search, the relaxations and the size correction", "known_error": "As it's run here, against 18 measured levels of s and p elements on a site (13 in Si or Ge), this method was 0.08 eV off on average, or 9% of the gap (36% at worst), and mostly too high, where guessing mid-gap is 32% off. That passed our mark. The tests of the method as it's run here weren't blind: the calculation, and our rules for which values count, were refined after results on those cases had been seen, though nothing was fitted to them. Any level at which the 4f shell of Gd gains or loses an electron is missing, and so is any charge that needs one."}, "values": {"host_band_gap_eV": 3.06, "stable_charges": [0], "further_charges_may_be_stable": true, "transition_levels": []}}, "DD-RSH-CAM": {"method": {"name": "DD-RSH-CAM supercell at one k-point, with the atoms relaxed from where r²SCAN left them after a search in PBEsol, and corrected for its size, with r²SCAN's changes of energy in a larger supercell of 175 atoms, with the 4f electrons of Gd held in the core, as many as Gd³⁺ has", "program": "Our DFT code, after the semilocal runs in VASP 6.6.1, with our own scripts for the search, the relaxations and the size correction", "known_error": "As it's run here, against 16 measured levels of s and p elements on a site (13 in Si or Ge), this method was 0.10 eV off on average, or 10% of the gap (42% at worst), and mostly too high, where guessing mid-gap is 31% off. That passed our mark. It gave no value for 2 more. The tests of the method as it's run here weren't blind: the calculation, and our rules for which values count, were refined after results on those cases had been seen, though nothing was fitted to them. Any level at which the 4f shell of Gd gains or loses an electron is missing, and so is any charge that needs one."}, "values": {"host_band_gap_eV": 4.49, "stable_charges": null, "transition_levels": [{"charges": "+1/0", "above_valence_band_eV": null, "below_conduction_band_eV": null}]}}}, "formation_energy_from_the_elements_in_mid_gap": {"about": "The guest comes from its element at 0 K, and any atom that it replaces returns to its own, so no compound limits their chemical potentials. The Fermi level is in the middle of HSE06's gap, and each method has its own lowest charge there. The elements have r²SCAN's structures and magnetic orders in each method, but for weak moments and moves worth under 0.05 eV, and any change that r²SCAN found in a larger supercell is added in each. Unless it's noted otherwise, the r²SCAN and rev-vdW-DF2 values are VASP's, shifted by our DFT code's difference from it on single points in r²SCAN. The HSE06 value comes from the same code and supercells as its levels, with no dispersion forces. The rev-vdW-DF2 value comes from single points in VASP on r²SCAN's structures and spins, at each charge within 0.5 eV of the lowest in r²SCAN. HSE06's and rev-vdW-DF2's formation energies haven't been checked against measurements. The shift of VASP's values is 0.27 eV upwards. The 4f electrons of Gd are held in the core, in the metal too, which may move all these values alike by some tenths of an eV.", "r²SCAN": {"program": "VASP, shifted towards our DFT code", "charge": 0, "energy_eV": -2.67}, "HSE06": {"program": "our DFT code", "charge": 0, "energy_eV": -2.58, "by_charge_with_fermi_level_at_valence_band_top_eV": {"0": -2.58}}, "rev-vdW-DF2": {"program": "VASP, shifted towards our DFT code", "charge": 0, "energy_eV": -2.4}, "agreement": {"on_the_sign": "they agree", "spread_eV": 0.27, "spread_as_percent_of_the_mean_size": 11}}, "explaining_quantities": {"about": "These are for the first supercell, and the charges that came out stable, except those whose energy is only an estimate. Each functional relaxes from the last one's structure, and stops once it's predicted to gain under 8 meV more (16 in r²SCAN, after its first step), so distances may be a few hundredths of an Å off its own minimum, or still the last one's. One k-point can split bonds that should be equal, by as much as 6% for a soft centre in a narrow gap, and so a splitting of that size doesn't show a real distortion. A guest's move off its site may be false too. Orbitals are Kohn–Sham ones at the supercell's one k-point, which misses the band edges, and count from that functional's own valence-band top with no correction for the cell's charge, so they aren't transition levels. The nearest atoms needn't all be bonded.", "host_band_edges_on_r²SCAN's_structure_with_the_mean_potentials_aligned": {"r²SCAN": {"valence_band_top_eV": 0.0, "conduction_band_bottom_eV": 1.76}, "HSE06": {"valence_band_top_eV": -0.96, "conduction_band_bottom_eV": 2.07}}, "host_static_permittivity_in_r²SCAN_principal_values": [9.4, 9.4], "r²SCAN": {"moments_and_shares": "within VASP's atomic spheres", "nearest_atoms_of_the_replaced_atom_Å": {"O": [1.91, 1.91, 1.91, 1.95, 1.97]}, "by_charge": {"+1": {"is_settled": false, "nearest_atoms_Å": {"O": [2.12, 2.12, 2.17, 2.19, 2.26]}, "guest_off_its_site_Å": 0.02, "largest_move_of_a_host_atom_Å": 0.41, "percent_of_the_trapped_carrier_on_the_guest": 1}, "0": {"nearest_atoms_Å": {"O": [2.13, 2.13, 2.13, 2.2, 2.23]}, "guest_off_its_site_Å": 0.07, "largest_move_of_a_host_atom_Å": 0.32, "the_cell's_moment_μB": 0, "highest_filled_orbital": {"eV": -0.09, "percent_on_the_guest": 0}, "lowest_empty_orbital": {"eV": 2.87, "percent_on_the_guest": 1}}}}, "HSE06": {"moments_and_shares": "Hirshfeld's and Voronoi's, in our DFT code", "nearest_atoms_of_the_replaced_atom_Å": {"O": [1.91, 1.91, 1.91, 1.95, 1.97]}, "by_charge": {"0": {"nearest_atoms_Å": {"O": [2.14, 2.14, 2.14, 2.22, 2.23]}, "guest_off_its_site_Å": 0.06, "largest_move_of_a_host_atom_Å": 0.32, "the_cell's_moment_μB": 0, "highest_filled_orbital": {"eV": -0.09, "percent_on_the_guest": 0}, "lowest_empty_orbital": {"eV": 4.18, "percent_on_the_guest": 1}}}}, "DD-RSH-CAM": {"moments_and_shares": "Hirshfeld's and Voronoi's, in our DFT code", "nearest_atoms_of_the_replaced_atom_Å": {"O": [1.91, 1.91, 1.91, 1.95, 1.96]}, "by_charge": {"+2": {"is_settled": false, "nearest_atoms_Å": {"O": [2.06, 2.12, 2.14, 2.15, 2.29]}, "guest_off_its_site_Å": 0.55, "largest_move_of_a_host_atom_Å": 1.18, "the_cell's_moment_μB": 0, "highest_filled_orbital": {"eV": -0.02, "percent_on_the_guest": 0}, "lowest_empty_orbital": {"eV": 5.43, "percent_on_the_guest": 1}}, "+1": {"is_settled": false, "nearest_atoms_Å": {"O": [2.13, 2.14, 2.16, 2.2, 2.28]}, "guest_off_its_site_Å": 0.06, "largest_move_of_a_host_atom_Å": 0.39, "the_cell's_moment_μB": 1, "moment_on_the_guest_μB": 0.0, "highest_filled_orbital": {"eV": 0.01, "percent_on_the_guest": 0}, "lowest_empty_orbital": {"eV": 3.15, "percent_on_the_guest": 0}}, "0": {"is_settled": false, "nearest_atoms_Å": {"O": [2.14, 2.15, 2.15, 2.21, 2.23]}, "guest_off_its_site_Å": 0.04, "largest_move_of_a_host_atom_Å": 0.31, "the_cell's_moment_μB": 0, "highest_filled_orbital": {"eV": -0.03, "percent_on_the_guest": 0}, "lowest_empty_orbital": {"eV": 5.65, "percent_on_the_guest": 1}}}}}, "structure": {"host": {"relaxed_in": "r²SCAN", "relaxed_by": "our DFT code", "cell": {"a": 3.311, "c": 25.765}, "sites": [["Zn", "3a", 0, 0, 0], ["In", "3a", 0, 0, 0.2157], ["Ga", "3a", 0, 0, 0.4317], ["O", "3a", 0, 0, 0.0977], ["O", "3a", 0, 0, 0.3553], ["O", "3a", 0, 0, 0.5074], ["O", "3a", 0, 0, 0.9235]], "starting_structure": "a calculated one from the Materials Project"}, "defect_in_r²SCAN": {"supercell_vectors_Å": [[-4.966, -8.601, 0.0], [4.966, -8.601, 0.0], [-1.655, -4.779, 8.588]], "the_16_nearest_atoms_from_the_guest_by_charge_Å": {"+1, not settled": [["O", -1.84, 1.05, -0.03], ["O", -0.02, -2.12, -0.02], ["O", -0.01, 0.0, 2.17], ["O", 1.86, 1.1, -0.3], ["O", 0.01, 0.01, -2.26], ["Zn", 1.73, 1.0, -2.43], ["Zn", 0.01, -1.98, -2.55], ["Zn", -1.72, 0.98, -2.56], ["Ga", 1.66, -2.93, 0.03], ["Ga", -1.69, -2.91, 0.05], ["Ga", -1.71, 2.9, 0.01], ["Ga", -3.37, 0.0, 0.02], ["Ga", 3.38, -0.02, 0.0], ["Ga", 1.67, 2.95, 0.03], ["In", -1.69, 0.96, 3.12], ["In", 1.63, 0.96, 3.17]], "0": [["O", -1.84, 1.06, 0.03], ["O", 1.85, 1.07, 0.03], ["O", 0.0, -2.13, 0.04], ["O", 0.0, 0.0, 2.2], ["O", 0.0, 0.0, -2.23], ["Zn", 1.71, 0.99, -2.51], ["Zn", 0.0, -1.98, -2.51], ["Zn", -1.72, 0.99, -2.52], ["Ga", -1.69, 2.91, 0.07], ["Ga", 3.37, 0.0, 0.07], ["Ga", 1.68, -2.92, 0.07], ["Ga", -3.37, 0.0, 0.07], ["Ga", -1.68, -2.92, 0.08], ["Ga", 1.69, 2.92, 0.08], ["In", 0.0, -1.92, 3.15], ["In", 1.66, 0.96, 3.15]]}}}, "notes": {"on all the methods": ["Charges from +2 to −2 were calculated, in a supercell of 63 atoms whose images lie 9.9 Å apart. There, at one mean-value k-point, away from Γ, VASP relaxed 25 defect structures with PBEsol, and then, with r²SCAN, the best at each charge that the defect held. A relaxation stops, often at its first step in the second functional, once it is predicted to gain under 4 meV more in the first or 8 meV in the second (16 after its first step), and that gain is counted. One that runs out of steps may have up to 50 meV left. The size correction (after Kumagai and Oba) uses a static permittivity of 9.4 to 13.0 by axis. Of the structures in PBEsol, 4 began from random distortions, at a charge of 0. Where PBEsol left other forms near the best there, the lowest few were relaxed in r²SCAN too. That stage found no clearly lower state that is counted.", "The 4f electrons of Gd are held in the core, so any band edge, level or trapping that they would bring is left out.", "An electron that might trap itself beside it wasn't sought.", "Only the nearest neighbours are listed, so longer bonds may be left out.", "Every value leaves out spin–orbit coupling, which in r²SCAN narrows the host's gap by 0.02 eV (1%).", "The host was relaxed with its symmetry kept. On a coarser k-mesh that both codes took, VASP's gap with the supercell's PAW files differs from our DFT code's in HSE06 by −0.051 eV (−1.7%), and in DD-RSH-CAM by −0.065 eV (−1.5%). The conduction-band bottom is set by our DFT code's gap, so depths below it from VASP's cells would change by as much against VASP's own.", "DD-RSH-CAM's share of exact exchange comes from the electronic permittivity in r²SCAN, and wasn't made self-consistent. Fitted to the screening in the random-phase approximation on r²SCAN's bands, its inverse range is 1.45 Å⁻¹.", "The search can still miss a lower structure. In 91 settled defects of a random sample, twelve further random starting structures at each charge that they held lowered the least energy at some Fermi level by over 0.1 eV in 11, in r²SCAN's first supercell. The median of those falls was 0.4 eV (17% of the gap), and the largest 1.9 eV. Counting unstable charges too, 27 of 424 states fell by over 0.1 eV. This record's values include no such further random structures.", "To scale any error here, 0.1 eV is 3.3% of this crystal's gap in HSE06. The tests and other runs of ours that the methods' notes cite mostly used earlier builds of the programs."], "on r²SCAN": ["Aligned by the mean electrostatic potential, HSE06's valence-band top lies 0.96 eV below r²SCAN's, and its conduction-band bottom 0.32 eV above r²SCAN's, whose gap is 1.76 eV with the supercell's settings. Unless it is said below, a deep level stays put while those edges move, so its depth changes by that edge's shift.", "With r²SCAN, VASP also relaxed the states that are stable or nearly so in a larger supercell, of 175 atoms whose images lie 12.8 Å apart, and corrected them likewise. That changed their energies by −0.07 eV at +1 with the hole trapped and −0.16 eV at 0. The results include those changes, while the structures and the relaxation that follows a capture are the first cell's. Any other charge takes the change of the nearest one that was repeated without a trapped carrier. Counting from the valence-band top, the first cell alone gave (+1/0) at 0.35 eV. Not all of that is settled. A still larger cell might move the formation energy by up to as much again, either way.", "At a charge of 0, it has 5 O at 2.13 to 2.23 Å, where Ga had 5 O at 1.91 to 1.97 Å. At a charge of +1 the defect has the localised hole. 26% of its orbital is on one Zn, with 47% in all on four O nearby. The Zn's 4 bonds to O, of 1.95 to 2.00 Å, shorten by 0.01 Å.", "These energies put the crystal 22 meV per atom above its competing phases of other formulas, which is within the functional's error, so it is taken as level with them, which narrows the chemical potentials' range or fixes them.", "The following capture's numbers are only for information, and aren't settled, since the energy of one of its two charges isn't. At a charge of +1 the defect can capture an electron from the conduction-band bottom, which frees 2.76 eV. The atoms then move, by 2.5 amu^½ Å in mass-weighted distance, and give 0.69 eV to phonons, so the emission peaks at 2.07 eV. Of that relaxation, 0.27 eV is the correction for the cell's size, mostly for the ions' polarisation beyond it. The motion and its forces are only those within the cell. By the forces that set off that motion, the phonons' mean energy is 55 meV, and so the Huang–Rhys factor is 13. That makes the band 0.46 eV wide at half its height in the cold, and 0.52 eV at 300 K. The two states' parabolas cross 1.6 eV up, which is the classical barrier to capture without light. Any error in HSE06's gap passes into these energies.", "A hole traps itself beside it by 0.26 eV, and in the perfect crystal by perhaps 0.25 eV, so the defect hardly binds it, and the energy and levels at a charge of +1 aren't counted.", "These numbers aren't settled, and are only for information. With the Fermi level at the valence-band top, the formation energy came out at 2.31 eV at a charge of +2 and 1.23 eV at +1. A localised carrier's energy is from an orbital of the distorted cell without it, and moves with its band edge from r²SCAN to HSE06. Counted from the valence-band top, the runs put the level (+1/0) at 0.26 eV.", "O₂ is taken as no richer than at 1000 K and 1 bar, and all else is at 0 K.", "In GaN, two holes that spread as far over their neighbours as this one still came out about 0.2 eV too deep, or 6% of its gap, in the larger supercell. HSE06 often makes so wide a gap too narrow, by a few tenths of an eV or, in the widest, by over 2 eV, so levels may lie further from one edge or both than is given, and one just inside the true gap may be missed. The edges' error also passes into the formation energies of charged states, and of those with a shallow or localised carrier.", "The chemical potentials rest on energies at 0 K in r²SCAN, by our DFT code, of the elements, the host and any competing phases, each relaxed within its symmetry and searched for lower magnetic states in small cells. Those phases were picked from lists of known and predicted crystals by earlier calculations and learned potentials' estimates, so one may have been missed. Unmeasured cells that seem to be only the host with a little of the guest weren't counted.", "The formation energy depends only on the difference between the two chemical potentials, and other pairs may give the same.", "In our DFT code's runs too the 4f electrons of Gd were held in the core, which can put a potential that is counted from the metal some tenths of an eV off."], "on HSE06": ["Our DFT code then relaxed the perfect cell and four of the defect's structures in HSE06, on the same lattice. The perfect cell's atoms moved by up to 0.01 Å, which gained 0.02 eV, and the defect's structures were given the same moves beforehand. The valence-band top and the gap of 3.06 eV are HSE06's by our DFT code for the crystal's own cell, whose atoms were relaxed likewise, but on a k-mesh and with its symmetry kept. That widened the gap by 0.03 eV.", "The study in r²SCAN has these doubts. A hole traps itself beside it by 0.26 eV, and in the perfect crystal by perhaps 0.25 eV, so the defect hardly binds it, and the energy and levels at a charge of +1 aren't counted. The hybrid started only from its structures and what those became in the other hybrid, so a level beside a charge of +1 isn't settled here either.", "At each structure's end our DFT code searched for a lower electronic state, with the net spin free. The atoms were held in that search, so it can miss a state that is lower only once they have moved. For the states that count it found none more than 0.03 eV lower.", "At a charge of +1 the defect was also relaxed from the structure and spin that it has in DD-RSH-CAM, which gave no clearly lower state that it holds tightly.", "With r²SCAN, VASP also relaxed the states that are stable or nearly so in a larger supercell, of 175 atoms whose images lie 12.8 Å apart, and corrected them likewise. That changed their energies by −0.07 eV at +1 and −0.16 eV at 0. HSE06 wasn't run in that cell, and its energies at those charges are given the same changes. Any other charge takes the change of the nearest one that was repeated without a trapped carrier. Where its own hole is spread and not trapped, that state takes the change of the one without it.", "The defect is neutral at every Fermi level, with no level found in the gap. No positive state was found to be stable in the gap (though the crossing (+1/0) lies only 0.02 eV inside the valence band). No negative state was found to be stable in the gap.", "Counting from the valence-band top, the study from r²SCAN's energies, in HSE06's gap of 3.03 eV on r²SCAN's structure, has (+1/0) at 0.26 eV. That study's energy at a charge of +1 isn't plain r²SCAN's, whose self-interaction tends to spread a carrier. The trapped hole's energy is taken from its orbital, as calculated in the same structure without that carrier. Not all of that study's levels are settled.", "At a charge of 0, it has 5 O at 2.14 to 2.23 Å, where Ga had 5 O at 1.91 to 1.97 Å.", "At a charge of +2 it can rearrange, but the best such structure that was found misses being stable by 0.64 eV where it comes nearest: it has 5 O at 2.07 to 2.29 Å, where Ga had 5 O at 1.91 to 1.97 Å, and lies 0.6 Å off the site, and one O atom has moved 1.1 Å off its site, and two O have formed a bond of 1.46 Å.", "The defect's own relaxation in HSE06 gained 0.07 eV at +2, 0.03 eV at +1 and 0.01 eV at 0.", "HSE06 often makes so wide a gap too narrow, by a few tenths of an eV or, in the widest, by over 2 eV, so levels may lie further from one edge or both than is given, and one just inside the true gap may be missed."], "on DD-RSH-CAM": ["Our DFT code then relaxed the perfect cell and three of the defect's structures in DD-RSH-CAM, on the same lattice. The perfect cell's atoms moved by up to 0.02 Å, which gained 0.06 eV, and the defect's structures were given the same moves beforehand. The valence-band top and the gap of 4.49 eV are DD-RSH-CAM's by our DFT code for the crystal's own cell, whose atoms were relaxed likewise, but on a k-mesh and with its symmetry kept. That widened the gap by 0.06 eV. DD-RSH-CAM's share of exact exchange falls from 100% at short range to 24% at long range, which is the inverse of the crystal's electronic permittivity, and is half way between at 0.3 Å.", "The study in r²SCAN has these doubts. A hole traps itself beside it by 0.26 eV, and in the perfect crystal by perhaps 0.25 eV, so the defect hardly binds it, and the energy and levels at a charge of +1 aren't counted. The hybrid started only from its structures, so a level beside a charge of +1 isn't settled here either.", "At a charge of +2, some of the holes are in a bond between the host's own O atoms. In DD-RSH-CAM the lowest such bond that we found in the perfect crystal, calculated likewise, has its own level (+2/0) 1.17 eV above the valence-band top. The defect's state in DD-RSH-CAM lies 0.76 eV higher than it would with such holes in such bonds far away (by that bond's energy in the first supercell), so they are taken as the host's, and that method counts no charge from +2 up. Whether a charge more positive than +1 is stable isn't known.", "At each structure's end our DFT code searched for a lower electronic state, with the net spin free. The atoms were held in that search, so it can miss a state that is lower only once they have moved. For the states that count it found none more than 0.03 eV lower.", "With r²SCAN, VASP also relaxed the states that are stable or nearly so in a larger supercell, of 175 atoms whose images lie 12.8 Å apart, and corrected them likewise. That changed their energies by −0.07 eV at +1 and −0.16 eV at 0. DD-RSH-CAM wasn't run in that cell, and its energies at those charges are given the same changes. Any other charge takes the change of the nearest one that was repeated without a trapped carrier. Where its own hole is spread and not trapped, that state takes the change of the one without it.", "As the Fermi level rises through the gap, the defect's charge seems to go from +2 to +1, then 0. (+2/+1) isn't settled, and came out 0.54 eV above the valence-band top and 3.95 eV below the conduction-band bottom. (+1/0) isn't settled, and came out 0.92 eV above the valence-band top and 3.57 eV below the conduction-band bottom. No negative state was found to be stable in the gap.", "Counting from the valence-band top, the study from r²SCAN's energies, in HSE06's gap of 3.0 eV, has (+1/0) at 0.26 eV. That puts (+1/0) 2.76 eV below HSE06's conduction-band bottom. That study's energy at a charge of +1 isn't plain r²SCAN's, whose self-interaction tends to spread a carrier. The trapped hole's energy is taken from its orbital, as calculated in the same structure without that carrier. Not all of that study's levels are settled.", "At a charge of 0, it has 5 O at 2.14 to 2.23 Å, where Ga had 5 O at 1.91 to 1.96 Å. At a charge of +1, with one unpaired electron and 74% of the atoms' spin on one O, it has 5 O at 2.13 to 2.28 Å, where Ga had 5 O at 1.91 to 1.96 Å. At a charge of +2, it has 5 O at 2.06 to 2.29 Å, where Ga had 5 O at 1.91 to 1.96 Å, and lies 0.6 Å off the site, and one O atom has moved 1.2 Å off its site, and two O have formed a bond of 1.44 Å.", "The defect's own relaxation in DD-RSH-CAM gained 0.14 eV at +2, 0.41 eV at +1 and 0.02 eV at 0.", "The following capture's numbers are only for information, and aren't settled, since its level isn't. At a charge of +1 the defect can capture an electron from the conduction-band bottom, which frees 3.57 eV. The atoms then move, by 3.2 amu^½ Å in mass-weighted distance, and give 1.19 eV to phonons, so the emission peaks at 2.37 eV. Of that relaxation, 0.25 eV is the correction for the cell's size, mostly for the ions' polarisation beyond it. The motion and its forces are only those within the cell. By the forces that set off that motion, the phonons' mean energy is 45 meV, and so the Huang–Rhys factor is 26. That makes the band 0.55 eV wide at half its height in the cold, and 0.65 eV at 300 K. The two states' parabolas cross 1.2 eV up, which is the classical barrier to capture without light. Any error in DD-RSH-CAM's gap passes into these energies.", "In our tests on oxides of Zn, Cd or main-group metals, DD-RSH-CAM's gap was usually wider than the measured one, in nine of them by 0.7 eV on average. So this gap may be too wide, and levels may lie nearer one edge or both than is given.", "The search can miss holes that are trapped on separate anions, and the hybrid was given a further start for them only where its notes say so, on one choice of atoms. So a state with several holes may lie lower than any here, by some tenths of an eV or more, which would move or add levels on the valence band's side.", "This Gd has no valence electron left to give once the defect's charge is 0, so at +2 the further holes are on the host's atoms."]}, "run_times": ["HSE06 single point, with a search for lower states, in our DFT code (63 atoms): 171 s on 8 vCPUs (AMD EPYC).", "HSE06 relaxation, with a search for lower states, in our DFT code (63 atoms): 124 s on 8 vCPUs (AMD EPYC).", "HSE06 band edges of the host in our DFT code (7 atoms): 11 s on 16 vCPUs (AMD EPYC).", "HSE06 relaxation of the host's own cell in our DFT code (7 atoms): 36 s on 8 vCPUs (AMD EPYC).", "HSE06 band edges of the host in our DFT code (7 atoms): 19 s on 8 vCPUs (AMD EPYC).", "HSE06 relaxation, with a search for lower states, in our DFT code (63 atoms): 19 s on one H100.", "HSE06 relaxation, with a search for lower states, in our DFT code, 3 runs (63 atoms): 26 to 29 s each on one H200.", "DD-RSH-CAM single point, with a search for lower states, in our DFT code (63 atoms): 296 s on 8 vCPUs (AMD EPYC).", "DD-RSH-CAM relaxation, with a search for lower states, in our DFT code (63 atoms): 214 s on 8 vCPUs (AMD EPYC).", "DD-RSH-CAM band edges of the host in our DFT code (7 atoms): 19 s on 16 vCPUs (AMD EPYC).", "DD-RSH-CAM relaxation of the host's own cell in our DFT code (7 atoms): 60 s on 8 vCPUs (AMD EPYC).", "DD-RSH-CAM band edges of the host in our DFT code (7 atoms): 63 s on 8 vCPUs (Intel Xeon).", "DD-RSH-CAM relaxation, with a search for lower states, in our DFT code, 3 runs (63 atoms): 25 to 51 s each on one H200.", "DD-RSH-CAM single point, with a search for lower states, in our DFT code (63 atoms): 17 s on one H200.", "HSE06 single point of a reference in our DFT code, 2 runs (2 to 4 atoms): 27 to 37 s each on 8 vCPUs (AMD EPYC).", "r²SCAN single point, with a search for lower states, in our DFT code, 3 runs (63 atoms): 30 to 37 s each on 8 vCPUs (AMD EPYC).", "r²SCAN single point of a reference in our DFT code, 2 runs (2 to 4 atoms): 4 to 6 s each on 8 vCPUs (AMD EPYC)."]}